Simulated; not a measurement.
{"formula": "Fe6Al2B", "space_group": "Fm-3m", "property": "orbital make-up of the electronic states", "method": {"name": "r²SCAN, with Löwdin's projections of the states", "program": "our DFT code", "known_error": "In our tests on 61 crystals, our DFT code and VASP agreed within 0.05 eV on a centre and 1 point on a share nine times in ten, but another choice of orbitals often changes a share by 10 to 60% of itself, and typically moves a centre by 0.1 eV, or by 0.3 for an early metal's d and 0.7 for a metal's p."}, "notes": ["Our DFT code projects the states on free atoms' orbitals, made orthogonal by Löwdin's method, and our own script averages over energy, so counts and shares are approximate.", "A shell's centre is the mean energy of the middle 80% of its filled states, over all its element's atoms, and its marks are the means around their 10% and 90% points. Its count includes its share of the bonds, so a formally empty shell has one too.", "Energies are from the Fermi level, and states are counted down to −12 eV, or −17 for Al 3p and B 2p. A shell may have gaps between its marks, so its centre is a mean and needn't be a level. Weight in a distant band can pull a mark far out, and the centre too.", "Densities of states are of both spins, and are converged to about 5%, except beside narrow peaks and in dips. Those at the Fermi level are averaged over about 0.1 eV, so beside a steep edge they take in its tail.", "The rest of the states lies in shells that aren't named, such as most elements' outer s, or in no orbital, as between the atoms. Most metals' empty p shells aren't projected on, so their neighbours' counts and shares take in part of that weight.", "The remaining notes are on the crystal's structure and ground state.", "r²SCAN puts the magnetic metals Cr, Fe and Co too low in energy beside many of their compounds, so one that has been made can seem unstable, most of all where that element is among its competing phases.", "r²SCAN can give a metal moments that are too large, or that the real one lacks, and can choose the wrong order."], "structure": {"cell": {"a": 7.506}, "sites": [["Fe", "24e", 0.2645, 0, 0], ["Al", "8c", 0.25, 0.25, 0.25], ["B", "4a", 0, 0, 0]], "relaxed_in": "r²SCAN", "starting_structure": "a calculated one from the Alexandria database"}, "values": {"filled_shells": {"Fe 3d": {"electrons_per_atom": 6.8, "centre_eV": -3.02, "lower_mark_eV": -5.1, "upper_mark_eV": -1.1}, "Al 3p": {"electrons_per_atom": 2.6, "centre_eV": -3.91, "lower_mark_eV": -7.4, "upper_mark_eV": -1.3}, "B 2p": {"electrons_per_atom": 2.8, "centre_eV": -4.63, "lower_mark_eV": -7.4, "upper_mark_eV": -1.8}}, "states_at_the_fermi_level_per_eV_per_atom": 0.8, "mean_states_per_eV_per_atom_in_ranges_from_the_fermi_level": {"−1.5 to 0 eV": 0.54, "−0.3 to 0 eV": 0.56, "0 to 0.3 eV": 0.93, "0 to 1.5 eV": 0.95}, "shares_at_the_fermi_level_percent": {"Fe 3d": 85, "Al 3p": 6, "B 2p": 3, "the rest": 6}, "states_at_the_fermi_level_per_eV_per_atom_of_its_element": {"Fe 3d": 1.02, "Al 3p": 0.23, "B 2p": 0.22}}, "ground_state": {"method": "r²SCAN", "program": "our DFT code", "energy_above_hull_meV_per_atom": 151, "magnetic_order": "ferromagnetic"}, "notes_on_the_results": {"notes": ["Within 1.5 eV of the Fermi level the density of states, per eV and atom and averaged over about 0.1 eV, is highest (1.43) at +1.10 eV. It stays above half of that from +0.68 to +1.43 eV. Within 1.5 eV of the Fermi level it is lowest (0.17) at −1.10 eV."]}, "run_times": {"this_property": ["Our DFT code, r²SCAN single point with density of states (9 atoms, 8×8×8 k-mesh, 15×15×15 k-mesh for the density of states, spin-polarised): 14 s on 16 vCPUs (AMD EPYC)."]}}